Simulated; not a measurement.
{"formula": "Zr6In2N", "space_group": "Fm-3m", "property": "relaxed structure and formation energy", "method": {"name": "r²SCAN", "program": "dft", "known_error": "On alloys and other crystals with few anions or none in our tests, it missed measured formation enthalpies by 0.05 eV per atom and volumes by 1.5% on average. Its competing phases and elements may have used one too. Put on one zero, their energies agreed within 0.13 meV per atom in nine of ten, but about one magnetic run in fifty ended in another state."}, "notes": ["A learned potential took the relaxation's first steps, and DFT finished it. No distortion of lower symmetry was looked for, except any that an order of spins or orbitals brings, so the crystal may be unstable against one.", "The hull is built from a list of measured and predicted phases of these elements, in the same method. Most of those were relaxed by a learned potential and then loosely by DFT, which in a few left the potential's cell as it was.", "In our tests the cohesive energies of 22 transition metals missed by 0.4 eV per atom on average, and a compound carries its elements' errors in proportion.", "The states at the Fermi level are averaged over about 0.1 eV.", "The formation energy is relative to ω-Zr (lower in r²SCAN than its usual form), tetragonal In and N₂ molecules.", "Our list of phases has no other structure of this formula, so none was compared."], "caution": "Some of these results are doubtful; see the notes after them.", "structure": {"cell": {"a": 9.006}, "sites": [["Zr", "24e", 0.2526, 0, 0], ["In", "8c", 0.25, 0.25, 0.25], ["N", "4a", 0, 0, 0]], "relaxed_in": "r²SCAN", "before_relaxation": {"source": "a calculated one from the Alexandria database", "space_group": "Fm-3m", "cell": {"a": 9.04}, "sites": [["Zr", "24e", 0.2528, 0, 0], ["In", "8c", 0.25, 0.25, 0.25], ["N", "4a", 0, 0, 0]]}}, "values": {"formation_energy_eV_per_atom": -0.642, "energy_above_hull_meV_per_atom": 79, "cohesive_energy_eV_per_atom": 5.5, "band_gap_eV": 0.0, "states_at_fermi_level_per_eV_per_atom": 0.91, "unenhanced_sommerfeld_coefficient_mJ_per_K2_per_mol_of_atoms": 2.15, "density_g_per_cm3": 7.19, "volume_Å3_per_atom": 20.29, "magnetic_order": "ferromagnetic", "kind_of_order_is_decided_in_this_method": false, "net_moment_μB_per_formula_unit": 0.99, "dimensions_of_bonding": 3, "is_polar": false, "nearest_neighbours_Å": {"Zr–N": 2.27, "Zr–In": 3.18}, "neighbours": {"Zr": "1 N at 2.27 Å, 8 Zr (4 at 3.15 and 4 at 3.22 Å) and 4 In at 3.18 Å", "In": "12 Zr at 3.18 Å [cuboctahedron]", "N": "6 Zr at 2.27 Å [NZr₆ octahedron]"}, "lowest_mixture_of_other_formulas": [{"formula": "Zr3InN", "space_group": "Cmcm", "share_of_atoms": 0.556, "formation_energy_eV_per_atom": -1.06, "structure_is_by_analogy": true}, {"formula": "Zr3In", "space_group": "Pm-3m", "share_of_atoms": 0.444, "formation_energy_eV_per_atom": -0.298, "structure_is_from": "the Materials Project"}], "energy_above_that_mixture_meV_per_atom": 79}, "notes_on_the_results": {"notes": ["The magnetic order is undecided, since the lowest states are too close to rank with confidence. DFT often gives a metal weak moments that the real one lacks, so this one's may not be real."]}, "run_times": {"relaxation_and_ground_state": ["The learned potential PET-MAD, first guess at the structure, which DFT may not use (9 atoms): 21 s on 4 vCPUs (AMD EPYC).", "r²SCAN single point, 7 runs (9 atoms): from 7 s (6×6×6 k-mesh, light settings) to 25 s (6×6×6 k-mesh, spin-polarised, light settings) on 4 vCPUs (AMD EPYC), summing to 99 s.", "r²SCAN single point, 3 runs (18 atoms, 108 k-points, spin-polarised, light settings): 9 to 13 s each on 16 vCPUs (AMD EPYC), summing to 34 s.", "r²SCAN relaxation (9 atoms, 6×6×6 k-mesh, spin-polarised, 5 steps): 11 s on 16 vCPUs (AMD EPYC).", "r²SCAN single point with band energies (9 atoms, 8×8×8 k-mesh, bands at 68 k-points, spin-polarised): 14 s on 16 vCPUs (AMD EPYC).", "r²SCAN single point with band energies (9 atoms, 8×8×8 k-mesh, bands at 32 k-points, spin-polarised): 24 s on 4 vCPUs (AMD EPYC).", "Together these used 25 vCPU-minutes."]}}